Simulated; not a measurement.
{"formula": "BaZnGa2Si", "space_group": "Imm2", "property": "surface energy and work function", "of": {"face": "(1 0 1)", "terminations": ["half a plane of Ba, with Zn at 1.04 Å beneath it as cut", "half a plane of Ba, with Ga at 1.04 Å beneath it as cut"]}, "method": {"name": "r²SCAN on a slab", "program": "dft", "known_error": "In our r²SCAN tests, work functions were 0.2 eV too low on average and up to 0.7 (37 faces of 16 crystals), and five elements' mean surface energies within 21% of measurement; compounds' are untested."}, "notes": ["The surface stress is rough: in our test on one face of a metal, it went from 0.8 to 1.9 N/m with the mesh and the thickness.", "The cut leaves half of one plane on each side, and a face that ends in a whole plane can have very different values.", "The slab's two sides differ, so its energy and stress are their means, and any pair of numbers is in the order of the terminations.", "The slab is bare and stoichiometric. A learned potential (PET-OMat) chose its cut and starting positions, from which r²SCAN relaxed it, with its middle held. A reconstruction may have been missed, and no other thickness was tried."], "structure": {"cell": {"a": 4.535, "b": 4.535, "c": 10.406}, "sites": [["Ba", "2a", 0, 0, 0], ["Zn", "2b", 0, 0.5, 0.2496], ["Ga", "2a", 0, 0, 0.3786], ["Ga", "2b", 0, 0.5, 0.75], ["Si", "2a", 0, 0, 0.6219]], "relaxed_in": "r²SCAN", "starting_structure": "a calculated one from the Alexandria database", "slab": {"atoms": 40, "thickness_A": 16.6, "surface_cell": {"a": 6.11, "b": 8.86, "gamma": 108.1}}}, "values": {"mean_surface_energy_J_per_m2": 0.83, "work_function_eV": [2.29, 2.46], "mean_tensile_surface_stress_averaged_over_directions_N_per_m": 1.4, "outer_atoms_move_out_from_slab_middle_A": [{"Ba": -0.12}, {"Ba": -0.1}]}, "ground_state": {"method": "r²SCAN", "program": "dft", "energy_above_hull_meV_per_atom": 28, "magnetic_order": "none"}, "notes_on_the_results": {"notes": ["The cut breaks 15.5 Ba–Ga (3.45 Å), 7.8 Ba–Si (3.45 Å), 7.8 Ba–Zn (3.45 Å), 3.9 Ga–Ga (2.63 Å) and 3.9 Zn–Si (2.63 Å) bonds per nm², besides 7.8 Zn–Ga (3.21 Å) contacts, for the two new faces together.", "Another cut of this face gives 0.86 J/m², as the mean of its two sides."]}, "run_times": {"this_property": ["The learned potential PET-OMat, first guess at the structure, which DFT may not use (5 atoms): 13 s on 4 vCPUs (AMD EPYC).", "The learned potential PET-OMat, screening and relaxations of candidate slabs, 3 runs (at most 112 atoms): from 43 s (1 face) to 1.9 min (12 faces) on 16 vCPUs, summing to 3.6 min.", "r²SCAN relaxation in a fixed cell, 5 runs (cell with vacuum): from 38 s (20 atoms, 64 k-points, 5 steps) to 2.0 min (30 atoms, 36 k-points, 6 steps) on 16 vCPUs (Intel Xeon), summing to 8.1 min.", "r²SCAN single point, 9 runs: from 40 s (20 atoms, 144 k-points, cell with vacuum) to 2.6 min (30 atoms, 81 k-points, cell with vacuum) on 16 vCPUs (Intel Xeon), summing to 12 min.", "r²SCAN single point (5 atoms, 1,944 k-points): 2.7 min on 4 vCPUs (Intel Xeon).", "Together these used 6.6 vCPU-hours.", "These runs were for 5 cuts of its faces together."]}}